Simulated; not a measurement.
{"formula": "ZnAl4", "space_group": "R-3m", "property": "orbital make-up of the electronic states", "method": {"name": "r²SCAN, with Löwdin's projections of the states", "program": "our DFT code", "known_error": "In our tests on 61 crystals, our DFT code and VASP agreed within 0.05 eV on a centre and 1 point on a share nine times in ten, but another choice of orbitals often changes a share by 10 to 60% of itself, and typically moves a centre by 0.1 eV, or by 0.3 for an early metal's d and 0.7 for a metal's p."}, "notes": ["Our DFT code projects the states on free atoms' orbitals, made orthogonal by Löwdin's method, and our own script averages over energy, so counts and shares are approximate.", "A shell's centre is the mean energy of the middle 80% of its filled states, over all its element's atoms, and its marks are the means around their 10% and 90% points. Its count includes its share of the bonds, so a formally empty shell has one too.", "In our tests against measurement (in arXiv:1505.05245 and arXiv:2007.11150), r²SCAN put the d states of Zn and Cd 1.6 to 3.2 eV too high.", "Energies are from the Fermi level, and states are counted down to −17 eV. A shell may have gaps between its marks, so its centre is a mean and needn't be a level. Weight in a distant band can pull a mark far out, and the centre too.", "Densities of states are of both spins, and are converged to about 5%, except beside narrow peaks and in dips. Those at the Fermi level are averaged over about 0.1 eV, so beside a steep edge they take in its tail."], "caution": "Some of these results are doubtful; see the notes after them.", "values": {"filled_shells": {"Zn 3d": {"electrons_per_atom": 9.9, "centre_eV": -7.93, "lower_mark_eV": -8.4, "upper_mark_eV": -7.4}, "Al 3p": {"electrons_per_atom": 2.2, "centre_eV": -4.52, "lower_mark_eV": -9.1, "upper_mark_eV": -0.9}}, "states_at_the_fermi_level_per_eV_per_atom": 0.34, "mean_states_per_eV_per_atom_in_ranges_from_the_fermi_level": {"−1.5 to 0 eV": 0.33, "−0.3 to 0 eV": 0.36, "0 to 0.3 eV": 0.33, "0 to 1.5 eV": 0.35}, "shares_at_the_fermi_level_percent": {"Al 3p": 59, "Zn 3d": 1, "the rest": 40}, "states_at_the_fermi_level_per_eV_per_atom_of_its_element": {"Zn 3d": 0.013, "Al 3p": 0.25}}, "structure": {"cell": {"a": 2.816, "c": 34.231}, "sites": [["Zn", "3a", 0, 0, 0], ["Al", "6c", 0, 0, 0.2006], ["Al", "6c", 0, 0, 0.3985]], "relaxed_in": "r²SCAN", "starting_structure": "a calculated one from the Alexandria database"}, "ground_state": {"method": "r²SCAN", "program": "our DFT code", "energy_above_hull_meV_per_atom": 17, "magnetic_order": "none"}, "notes_on_the_results": {"notes": ["Within 1.5 eV of the Fermi level the density of states, per eV and atom and averaged over about 0.1 eV, is highest (0.38) at +0.75 eV. Within 1.5 eV of the Fermi level it is lowest (0.28) at −1.05 eV.", "The rest of the states lies in shells that aren't named, such as most elements' outer s, or in no orbital, as between the atoms. At the Fermi level it is so large that the named shells are a poor description. Most metals' empty p shells aren't projected on, so their neighbours' counts and shares take in part of that weight."]}, "run_times": {"this_property": ["Our DFT code, r²SCAN single point with density of states (5 atoms, 14×14×14 k-mesh, 27×27×27 k-mesh for the density of states): 17 s on 16 vCPUs (AMD EPYC)."]}}